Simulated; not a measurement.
{"formula": "Y2Cr4Ga3C3", "space_group": "C2/c", "property": "magnetic moments under pressure", "method": {"name": "r²SCAN, from cells of slightly less and more volume with the shape and atoms relaxed, at 0 K", "program": "dft", "known_error": "In our tests of r²SCAN on three strongly magnetic metals, the net moment's fall with pressure was within 12% of the measured one in two of them, but three times too small in YFe₂, and in 29 crystals whose d ln m/d ln V was 1 or more, another meta-GGA found no magnetic order in half, and typically differed by a factor of two in the rest."}, "notes": ["r²SCAN can give V, Cr or Mn moments that are too large, or that the real metal lacks, and may then make it far too soft. In one test, on ten metals in which a third or more of the atoms were of those elements and had at least 1 μB, three bulk moduli were 24 to 43% below the measured ones, and the rest within 18%.", "The remaining notes are on the crystal's structure and ground state.", "r²SCAN can give a metal moments that are too large, or that the real one lacks, and can choose the wrong order."], "structure": {"cell": {"a": 9.259, "b": 5.351, "c": 13.498, "beta": 103.08}, "sites": [["Y", "8f", 0.0401, 0.0792, 0.8818], ["Cr", "8f", 0.1078, 0.4052, 0.0739], ["Cr", "8f", 0.2314, 0.4226, 0.4263], ["Ga", "4e", 0, 0.4293, 0.25], ["Ga", "8f", 0.2457, 0.1629, 0.2509], ["C", "4c", 0.25, 0.25, 0], ["C", "8f", 0.0897, 0.2694, 0.4999]], "relaxed_in": "r²SCAN", "starting_structure": "a calculated one from the Open Quantum Materials Database"}, "values": {"log_moment_slope_with_log_volume": 1.55, "hydrostatic_bulk_modulus_GPa": 127}, "ground_state": {"method": "r²SCAN", "program": "dft", "energy_above_hull_meV_per_atom": 0, "magnetic_order": "antiferromagnetic"}, "notes_on_the_results": {"notes": ["With 2% less and more volume (steps of 0.02 in ln V), and the shape and atoms relaxed, in the same magnetic order, the pressure changes by +2.66 and −2.41 GPa, which is a bulk modulus of 127 GPa. Each 1% of volume changes a by 0.32%, b by 0.31% and c by 0.37%, and the angles too.", "The integral of the spin density's size, which is 0.73 μB per atom, changes by −3.11% when squeezed and by +3.11% when stretched, so d ln m/d ln V is 1.55."]}, "run_times": {"this_property": ["r²SCAN relaxation in a fixed cell, 7 runs (24 atoms, 300 k-points, spin-polarised): from 76 s (2 steps) to 2.8 min (3 steps) on 16 vCPUs (AMD EPYC), summing to 14 min."]}}